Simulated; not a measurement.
{"film": "amorphous InGaZnO₄ of low density (5.53 g/cm³)", "defect": "one added H", "method": "Plane-wave PAW DFT in VASP 6.6.1, with the potentials In_d, Ga_d_GW, Zn, O and H, at 450 eV, in a periodic amorphous cell of about 72 metal atoms, made self-consistent at the one k-point (¼, ¼, ¼). Each run begins with a rough one in PBEsol, which in a charged cell gives a BRMIX warning, as it starts from neutral atoms. Every run is a single point at a structure that r²SCAN relaxed in our DFT code, in a cell that a learned potential had quenched. A defect's structure is a minimum from a search about one site. It needn't be the lowest there, nor its charge the stable one. The cell has one defect for about 100 O, and a uniform background cancels any charge. Its O are matched to the perfect film's by the least movement, which also names any vacant site, and a distance from the defect is from the nearest of that site and its H. r²SCAN and LAK are meta-GGAs, and HSE06 is a screened hybrid. A quadrupole coupling, as NMR sees it, is C_Q = eQV_zz/h, where V_zz is the largest principal value in size of the electric field gradient at the nucleus, with the atoms at rest and no spin. η is that tensor's asymmetry, from 0 to 1, and near 1 the sign of C_Q means little. Q is 2.85783 for ²H, −25.58 for ¹⁷O, 772 for ¹¹⁵In, 107 for ⁷¹Ga and 122 for ⁶⁷Zn, in mb (Pyykkö, Mol. Phys. 116, 1328, 2018), the last good to 8%. The cores are frozen, so their polarisation is left out. The atoms described are any H, any hydroxyl's O, the nearest metal to any H on metal and, where electrons are trapped, the nearby metal or pair of metals whose spheres gain most s electrons in r²SCAN. Beside an H, those must also match the metals that hold the electrons in our DFT code. If that leaves no O or no metal, the most changed one is added, which is that within 4 Å whose 1s level the defect moves most, up or down. In, Ga and Zn count as bonded to O within 2.65, 2.35 and 2.5 Å, and to H within 2.45, 2.2 and 2.25, and H to O within 1.3.", "film's_making": "The film is modelled by 8 cubic, periodic and stoichiometric cells of 168 atoms, with no surface and no hydrogen of their own. A learned potential cooled each from a melt, at 10 K/ps from 1,900 to 700 K, in a swollen box that it then released, which left it less dense, with wider voids. r²SCAN relaxed the cells to zero pressure, though a cube keeps a shear stress of about 1 GPa, and aged them: it put a vacancy (neutral, and +2) or a proton at each O, or a hydride beside each metal atom, relaxed, undid that and relaxed again, and kept any form that was over 0.04 eV lower with no O–O or metal–metal bond. A wider search can still find lower ones. A sputtered or ALD film isn't made so, and its structure may differ.", "known_errors": "Against PySCF's r²SCAN with all electrons in 11 small molecules, the gradients at In, Ga and Zn were on average 10 to 12% too small with the usual potentials, and 2 to 4% with semicore ones, which free the next s and p shells. With either they were about 4% too small at O, and 3% too large at H. In four cells of amorphous InGaZnO₄, semicore potentials raised In's by 10%, Ga's by 9% and Zn's by 4%. No value here is corrected for that. In five defects' cells with the usual potentials, a cutoff of 600 eV or four k-points moved an element's in r²SCAN by under 1% on average. No larger cell was tried, and no second code has repeated a film.", "lab_check": "Against seven measured couplings of Zn, Ga and O in crystalline oxides and hydroxides, r²SCAN's median miss was 20%, which misses our bar of 15%, LAK's 20% and HSE06's 18%. r²SCAN's were 20 to 26% too small at three Ga, 43% at the one Zn, and up to 17% too large at three O. With semicore potentials, which we tried afterwards, its median miss was 18%. We found none at In or H, or in a film.", "series": "Quadrupole couplings: added H atoms in amorphous InGaZnO₄ of low density (5.53 g/cm³)", "cell": {"name": "cell 6, site 106", "atoms_with_no_defect": "In24 Ga24 Zn24 O96", "side_Å": 13.27, "film's_density_g/cm³": 5.53}, "charge": "−1", "hydrogen_is": "a hydroxyl", "atoms_within_4_Å_of_the_defect_or_described_below,_by_their_numbers_in_this_cell,_xyz_in_Å": "H 168: 0.00 0.00 0.00; O 135: 0.14 -0.74 -0.61; O 138: 0.89 1.97 -0.60; O 128: -2.23 0.99 -0.10; In 1: 1.27 0.56 -2.08; In 9: -0.59 -2.56 0.59; Zn 68: -0.99 2.35 -0.89; In 21: -1.98 -0.33 -1.81; In 2: 0.47 -0.01 2.89; In 3: 1.69 2.12 1.31; O 83: -0.85 1.27 -2.65; O 106: -0.97 -1.56 2.51; O 122: -2.20 -2.07 -0.72; O 115: 3.05 -0.59 -1.76; O 98: 1.38 -3.42 0.39; O 96: 3.56 0.95 0.86; O 144: 1.94 -1.81 2.86; Ga 37: -3.84 0.87 0.67", "about_this_form": ["Its H is bonded as at charge +1, and metals nearby trap the two further electrons. Except in Ga-rich films with no In, such forms nearly always lie over their site's form at +1 in HSE06, even with the Fermi level at the conduction edge.", "The film doesn't go back once this defect is undone, so its changes include a lasting rearrangement."], "nuclei": [{"nucleus": "²H of atom 168", "is": "a hydroxyl's H", "neighbours_(and_how_many_O_each_metal_has)": "nearest O at 0.970 and 2.24 Å; its O has In at 2.26 Å (6 O), In at 2.30 Å (6 O), In at 2.46 Å (6 O)", "C_Q_MHz": {"r²SCAN": 0.288, "LAK": 0.288, "HSE06": 0.29}, "η": {"r²SCAN": 0.06, "LAK": 0.07, "HSE06": 0.06}}, {"nucleus": "¹⁷O of atom 135", "is": "a hydroxyl's O", "neighbours_(and_how_many_O_each_metal_has)": "In at 2.26 Å (6 O), In at 2.30 Å (6 O), In at 2.46 Å (6 O); H at 0.970 Å", "from_the_defect_Å": 0.97, "in_the_perfect_film": "Ga at 1.88 Å (4 O), In at 2.07 Å (5 O), In at 2.09 Å (5 O)", "moved_from_there_Å": 3.57, "in_the_perfect_film_in_r²SCAN": {"C_Q_MHz": 5.11, "η": 0.52}, "C_Q_MHz": {"r²SCAN": -6.07, "LAK": -6.43, "HSE06": -6.01}, "η": {"r²SCAN": 0.88, "LAK": 0.77, "HSE06": 0.92}}, {"nucleus": "¹¹⁵In of atom 2", "is": "a metal with a share of the trapped electrons", "neighbours": "O at 2.15, 2.22, 2.32 and 2.33 Å; nearest metal In at 2.92 Å", "from_the_defect_Å": 2.92, "in_the_perfect_film": "O at 2.06, 2.07, 2.15, 2.16 and 2.29 Å; nearest metal Ga at 2.95 Å", "moved_from_there_Å": 0.46, "s_electrons_gained_in_r²SCAN": 0.12, "in_the_perfect_film_in_r²SCAN": {"C_Q_MHz": 221, "η": 0.79}, "C_Q_MHz": {"r²SCAN": -268, "LAK": -280, "HSE06": -284}, "η": {"r²SCAN": 0.25, "LAK": 0.24, "HSE06": 0.26}}, {"nucleus": "¹¹⁵In of atom 3", "is": "a metal with a share of the trapped electrons", "neighbours": "O at 2.07, 2.17, 2.25 and 2.40 Å; nearest metal In at 2.92 Å", "from_the_defect_Å": 3.01, "in_the_perfect_film": "O at 2.06, 2.09, 2.10, 2.15 and 2.24 Å; nearest metal Ga at 3.00 Å", "moved_from_there_Å": 0.52, "s_electrons_gained_in_r²SCAN": 0.1, "in_the_perfect_film_in_r²SCAN": {"C_Q_MHz": 177, "η": 0.29}, "C_Q_MHz": {"r²SCAN": -183, "LAK": -187, "HSE06": -194}, "η": {"r²SCAN": 0.79, "LAK": 0.74, "HSE06": 0.76}}], "other_atoms_within_4_Å": {"columns": "the atom (and its neighbours), its distance from the defect in Å, C_Q in MHz in the perfect film in r²SCAN, the same here in r²SCAN, LAK and HSE06, and η here in r²SCAN", "rows": ["O 138 (In2Zn) 2.24 5.37 4.75 4.34 4.97 0.10", "O 128 (InGaZn) 2.44 -5.36 -5.22 -4.91 -5.38 0.71", "In 1 (6 O, was 5 O) 2.50 -227 -162 -160 -172 0.66", "In 9 (6 O) 2.69 226 148 148 157 0.38", "Zn 68 (4 O) 2.70 25.8 22.4 22.8 22.9 0.63", "In 21 (6 O, was 5 O) 2.70 120 -200 -200 -212 0.84", "O 83 (In2Zn2) 3.06 1.95 -2.30 -2.18 -2.28 0.84", "O 106 (In2Ga) 3.11 5.00 5.27 4.84 5.50 0.63", "O 122 (In2Zn2) 3.11 -3.16 2.31 2.12 2.47 0.95", "O 115 (InGa2) 3.58 5.37 5.34 4.92 5.59 0.41", "O 98 (In2Ga) 3.71 5.64 5.75 5.35 5.99 0.25", "O 96 (InGa2) 3.78 5.50 5.44 5.00 5.71 0.79", "O 144 (In2Ga) 3.90 4.95 4.81 4.34 5.10 0.20", "Ga 37 (4 O) 3.99 -23.5 -25.2 -25.3 -26.4 0.49"]}, "run_times": ["r²SCAN ground state, with core levels and field gradients, in VASP, 2 runs (168 to 169 atoms): 847 to 907 s each on 16 vCPUs (AMD EPYC, Intel Xeon).", "LAK ground state, with core levels and field gradients, in VASP (169 atoms): 792 s on 16 vCPUs (Intel Xeon).", "HSE06 ground state, with core levels and field gradients, in VASP (169 atoms): 4,822 s on 16 vCPUs (AMD EPYC)."]}